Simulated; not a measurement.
{"formula": "GaNbO4", "space_group": "C2/m", "property": "point defect", "of": {"defect": "N on O's site", "site": ["O", "4i", 0.3621, 0, 0.2979]}, "method": {"name": "r²SCAN supercell at one k-point, searched from several starting structures in PBEsol, relaxed in VASP, given its energies by single points in our DFT code, corrected for its size, and set against HSE06's band edges", "program": "VASP 6.6.1 for the supercells' structures, with our DFT code for their energies, our DFT code for the band edges and the permittivity, and pydefect 0.10.1 for the correction", "known_error": "Twenty-four acceptors' levels were 0.26 eV from measured ones on average, and mostly too deep; formation energies were 0.5 eV off for Schottky and Frenkel pairs, nearly all in halides, and a like calculation of neutral oxygen vacancies was 0.8 eV off. All those tests but the oxygen vacancies' had VASP's energies for the supercells, and not our DFT code's. The cells weren't relaxed again in our DFT code, which would usually change the energies only slightly. A capture's relaxation and emission peak are more sensitive to that."}, "notes": ["Each charge's spin was chosen in PBEsol, at a k-point that splits degenerate levels, so a higher one may be the true one. Only the nearest neighbours are listed, so longer bonds may be left out. In such a compound of Nb, HSE06's gap may be too wide as well as too narrow, and the levels' depths err with it. The edges' error also passes into the formation energies of charged states, and of those with a shallow or localised carrier.", "The remaining notes are on the crystal's structure and ground state.", "In a wide-gap oxide of Ti, V, Nb, Ta, Mo or W, the gap in r²SCAN is typically 0 to 15% below the measured edge of absorption, by our tests."], "structure": {"cell": {"a": 12.491, "b": 3.795, "c": 6.622, "beta": 107.9}, "sites": [["Ga", "4i", 0.1976, 0, 0.316], ["Nb", "4i", 0.1035, 0, 0.7323], ["O", "4i", 0.0543, 0, 0.3649], ["O", "4i", 0.1379, 0, 0.0162], ["O", "4i", 0.259, 0, 0.6454], ["O", "4i", 0.3621, 0, 0.2979]], "relaxed_in": "r²SCAN", "starting_structure": "a measured one from the Crystallography Open Database"}, "values": {"host_band_gap_eV": 5.12, "stable_charges": [1, 0, -1], "transition_levels": [{"charges": "+1/0", "above_valence_band_eV": null, "below_conduction_band_eV": null}, {"charges": "0/-1", "above_valence_band_eV": 2.22, "below_conduction_band_eV": 2.9}], "formation_energy_with_fermi_level_at_valence_band_top_eV": {"+1": null, "0": 2.72, "-1": 4.94}, "formation_energy_with_fermi_level_in_mid_gap_eV": 2.38, "growth_for_these_energies": {"favours_the_defect": "most", "chemical_potentials_from_elements_at_0_K_eV": {"N": -1.03, "O": -3.33}, "in_equilibrium_with": ["N₂ gas at 1000 K and 1 bar", "solid GaN from the Materials Project", "solid Nb₁₂O₂₉ from the Materials Project"]}, "unpaired_electrons": {"+1": null, "0": 1, "-1": 0}, "capture_of_a_carrier": {"charge_before": 0, "captures": "electron", "zero_phonon_line_eV": 2.9, "relaxation_energy_eV": 1.1, "mean_phonon_energy_meV": 60, "huang_rhys_factor": null, "classical_barrier_to_nonradiative_capture_eV": null, "emission_peak_if_radiative_eV": 1.8, "emission_width_at_300_K_eV": 0.67}}, "ground_state": {"method": "r²SCAN", "program": "our DFT code", "energy_above_hull_meV_per_atom": 0, "magnetic_order": "none"}, "notes_on_the_results": {"notes": ["Charges from +1 to −1 were calculated, in a supercell of 72 atoms whose images lie 9.5 Å apart. There, at one mean-value k-point, away from Γ, VASP relaxed nine defect structures with PBEsol, and then, with r²SCAN, the best at each charge that the defect held. A relaxation stops, often at its first step in the second functional, once it is predicted to gain under 4 meV more in the first or 8 meV in the second, and that gain is counted. One that runs out of steps may have up to 50 meV left. The size correction (after Kumagai and Oba) uses a static permittivity of 11.7 to 18.9 by axis. Of three sites it is on the one that is lowest at a charge of −1, by 0.09 and 0.26 eV in PBEsol. Its other charges were started only there, and on another site its levels may differ. Of the four sites that O has, only three were calculated.", "Aligned by the mean electrostatic potential, HSE06's valence-band top lies 0.73 eV below r²SCAN's, and its conduction-band bottom 0.39 eV above r²SCAN's, whose gap is 4.00 eV with the supercell's settings. Unless it is said below, a deep level stays put while those edges move, so its depth changes by that edge's shift.", "The formation energies and levels are from single points in our DFT code with r²SCAN, at the same k-point, on the structures that VASP relaxed: the perfect cell's and the defect's at charges of +1, 0 and −1. The elements' energies are our DFT code's too, as the chemical potentials are. The structures, the spins, the orbitals that decide which states count and the relaxation that follows a capture are VASP's. So are r²SCAN's own gap and band edges above, and the energy by which the perfect crystal traps a carrier, which therefore compares only roughly with the energies here.", "At a charge of −1, it has 2 Nb at 1.93 Å and 1 Ga at 2.03 Å, where O had 2 Nb at 1.97 Å and 1 Ga at 2.10 Å. At a charge of 0, with one unpaired electron and 62% of the atoms' spin on one N, it has 2 Nb at 2.03 Å and 1 Ga at 2.06 Å, where O had 2 Nb at 1.97 Å and 1 Ga at 2.10 Å. At a charge of +1, with two unpaired electrons and 58% of the atoms' spin on one N, it has 2 Nb at 2.08 Å, 1 Ga at 2.25 Å and 2 O at 2.53 Å, where O had 2 Nb at 1.97 Å, 1 Ga at 2.10 Å and 2 O at 2.53 Å.", "At a charge of 0 the defect can capture an electron from the conduction-band bottom, which frees 2.90 eV. The atoms then move, by 1.8 amu^½ Å in mass-weighted distance, and give 1.10 eV to phonons, so the emission peaks at 1.80 eV. Of that relaxation, 0.34 eV is the correction for the cell's size, mostly for the ions' polarisation beyond it. The motion and its forces are only those within the cell. By the forces that set off that motion, the phonons' mean energy is 60 meV. That makes the band 0.61 eV wide at half its height in the cold, and 0.67 eV at 300 K. The classical barrier to capture and the Huang–Rhys factor are too sensitive to the small forces that were left on the initial structure to be given. Any error in HSE06's gap passes into these energies. Stiff modes rule the phonons' mean energy, so a Huang–Rhys factor made from it would be a lower bound. The electron is taken from its band's edge, though by this method it first traps itself in this crystal, by 0.35 eV, which would lower the zero-phonon line by as much. In our tests in GaN, this method's emission peaks were 0.15 to 0.9 eV too low.", "N₂ and O₂ are taken as no richer than at 1000 K and 1 bar, and all else is at 0 K. With the Fermi level less than 0.18 eV below the conduction-band bottom its energy is below zero, so it would form until it had pushed the Fermi level back.", "With two or more holes, this defect may have a lower structure than the search found, since the atoms around it can then bond or move in more ways than were tried. So the values that this is likeliest to change aren't given, and the others are for the structures that were found.", "The remaining notes are on the crystal's structure and ground state.", "The crystal's relaxation began in space group C2 with 12 atoms in the primitive cell, and ended within 0.03 Å of the higher symmetry of space group C2/m."]}, "run_times": {"this_property": ["Our DFT code, r²SCAN single point, 5 runs: from 6 s (12 atoms, 72 k-points) to 45 s (72 atoms, 1 k-point, spin-polarised) on 4 vCPUs, summing to 2.3 min.", "Our DFT code, HSE06 single point with band energies (12 atoms, 36 k-points, bands at 6 k-points): 44 s on 16 vCPUs (AMD EPYC).", "Our DFT code, r²SCAN single point with band energies (12 atoms, 135 k-points, bands at 4 k-points): 9 s on 4 vCPUs (AMD EPYC).", "Our DFT code, r²SCAN DFPT Γ-point phonons, permittivity and Born charges with their ground state (12 atoms, 72 k-points, further k-points of its own for the field's response): 23 s on 16 vCPUs (AMD EPYC).", "pydefect, finite-size charge corrections, 11 runs: 2 to 3 s each on 4 vCPUs (AMD EPYC), summing to 25 s.", "Its runs, timed or not, include those on the perfect crystal, and any on an element, but not those behind its hull of competing phases."]}}